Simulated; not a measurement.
{"formula": "Tm2AlSi2", "space_group": "Immm", "property": "relaxed structure and formation energy", "method": {"name": "r²SCAN", "program": "our DFT code", "known_error": "On compounds of trivalent lanthanides with 4f in the core in our tests, it missed measured volumes by 1.5% and five formation enthalpies by 0.1 eV per atom on average. Its competing phases and elements may have used one too. Put on one zero, their energies agreed within 0.13 meV per atom in nine of ten, but about one magnetic run in fifty ended in another state."}, "notes": ["A learned potential took the relaxation's first steps, and DFT finished it. No distortion of lower symmetry was looked for, except any that an order of spins or orbitals brings, so the crystal may be unstable against one.", "The hull is built from a list of measured and predicted phases of these elements, in the same method. Most of those were relaxed by a learned potential and then loosely by DFT, which in a few left the potential's cell as it was.", "The states at the Fermi level are averaged over about 0.1 eV.", "The formation energy is relative to hcp Tm (taken without spin, though weak 5d moments would lower it by about 25 meV per atom), fcc Al and diamond Si.", "Our list of phases has no other structure of this formula, so none was compared.", "Tm is calculated as trivalent, with its 4f electrons held in the core, so their moment and levels are left out. Its PAW file is pslibrary's, regenerated with an added f projector that was set by agreement with VASP.", "Holding 4f in the core leaves false steps in formation energy from one lanthanide to the next. The energy above the hull mostly cancels these steps. A frozen 4f shell overstates the lanthanides' contraction. In our r²SCAN tests against measured cells, insulators' volumes were typically 2% too large with Pr or Nd and 1 to 2% too small with Dy to Tm, against 0.5% too large with Y, La or Lu."], "values": {"formation_energy_eV_per_atom": -0.772, "energy_above_hull_meV_per_atom": 0, "band_gap_eV": 0.0, "states_at_fermi_level_per_eV_per_atom": 0.46, "unenhanced_sommerfeld_coefficient_mJ_per_K2_per_mol_of_atoms": 1.08, "density_g_per_cm3": 7.2, "volume_Å3_per_atom": 19.41, "magnetic_order_without_4f_moments": "none", "dimensions_of_bonding": 3, "is_polar": false, "nearest_neighbours_Å": {"Si–Si": 2.38, "Al–Si": 2.59, "Tm–Si": 2.95}, "neighbours": {"Tm": "6 Si (4 at 2.95 and 2 at 2.96 Å), 4 Al (2 at 3.19 and 2 at 3.35 Å) and 5 Tm (4 at 3.53 and 1 at 3.60 Å)", "Al": "4 Si at 2.59 Å and 8 Tm (4 at 3.19 and 4 at 3.35 Å)", "Si": "1 Si at 2.38 Å, 2 Al at 2.59 Å and 6 Tm (4 at 2.95 and 2 at 2.96 Å)"}, "lowest_mixture_of_other_formulas": [{"formula": "Tm3AlSi3", "space_group": "Cmcm", "share_of_atoms": 0.7, "formation_energy_eV_per_atom": -0.809, "structure_is_by_analogy": true}, {"formula": "TmAlSi", "space_group": "Cmcm", "share_of_atoms": 0.3, "formation_energy_eV_per_atom": -0.663, "structure_is_from": "the Materials Project"}], "energy_above_that_mixture_meV_per_atom": -7}, "measured": ["Measured at an unlisted temperature: a = 3.984 Å, b = 5.737 Å and c = 8.454 Å (Kranenberg and Mewis, Zeitschrift für anorganische und allgemeine Chemie 626, 1448, 2000; COD 1526752). The relaxed volume is 0.5% larger. In the measured cell, the relaxed fractional coordinates put every atom within 0.02 Å of its measured place.", "Measured: volume 19.32 Å³/atom (diffraction)."], "structure": {"cell": {"a": 4.026, "b": 5.65, "c": 8.534}, "sites": [["Tm", "4i", 0, 0, 0.2893], ["Al", "2b", 0, 0.5, 0.5], ["Si", "4g", 0, 0.2893, 0]], "relaxed_in": "r²SCAN", "before_relaxation": {"source": "a measured one from the Crystallography Open Database", "space_group": "Immm", "cell": {"a": 3.984, "b": 5.737, "c": 8.454}, "sites": [["Tm", "4i", 0, 0, 0.2871], ["Al", "2b", 0, 0.5, 0.5], ["Si", "4g", 0, 0.2899, 0]]}}, "notes_on_the_results": {"notes": ["The relaxed crystal is itself among the listed phases, one from the Materials Project, and the Materials Project or the COD lists a sample in its space group.", "No lower state came from starting with parallel spins."]}, "run_times": {"relaxation_and_ground_state": ["Our DFT code, r²SCAN single point, 5 runs (5 atoms): from 4 s (320 k-points, light settings) to 15 s (864 k-points) on 4 vCPUs (Intel Xeon), summing to 39 s.", "Our DFT code, r²SCAN relaxation, 2 runs (5 atoms, 5 steps): 10 s (576 k-points) and 15 s (864 k-points) on 4 vCPUs.", "Our DFT code, r²SCAN single point with band energies (5 atoms, 576 k-points, bands at 331 k-points): 11 s on 4 vCPUs (AMD EPYC).", "Together these used 5.0 vCPU-minutes."]}}